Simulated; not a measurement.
{"material": "amorphous SiO₂/largely crystalline HfO₂ with an oxide layer of 75% Eu and 25% La", "family": "dipole layers between amorphous silica and largely crystalline hafnia", "design": {"dopant": "Eu", "codopant": "La", "share": 25}, "added_cations_1e14_per_cm2": {"Eu": 5.44, "La": 1.81}, "method": "Learned potentials made this structure. NEP89 quenched the two films, and PET-MAD relaxed them, and then, with every mass set to 25 u, melted the middle of the stack at 5000 K, held it at 3200 K for 4.5 ps, cooled it to 1400 K in 9 ps and then to 100 K, and relaxed it. r²SCAN in VASP at 420 eV (PAW, Γ point, dipole correction) then relaxed it for up to 12 steps, towards 0.12 eV/Å. Atoms tagged 0 stayed where the potentials put them, and those tagged 2 moved as one body. A threshold shift is the vacuum step of a blank, which is the same stack with a layer of HfO₂, less this stack's. The learned potential is poor for open 4f shells, so it melted Y in place of Eu, and only the DFT relaxation tells the two apart. There Eu is trivalent, with its 4f electrons held in the core, so their levels are left out of the gap. Our DFT code has no PAW file of Eu, Gd or Yb with 4f in the core, so VASP calculated these cells. The undoped ones are our DFT code's.", "check_against_measurements": "This method missed its check: for six elements, differences between mean shifts were 0.32 V off, where 0.25 was allowed and predicting no change gives 0.44. That supports a large change's direction, and not its size. The other quantities are unchecked. No measured shift was compared for Eu.", "limits": "There is no silicon channel, gate metal or fixed charge, and the layer was put at the interface by hand. The potentials have no explicit long-range electrostatics. PET-MAD's energies favour large dipoles more than r²SCAN's do, so it probably exaggerates differences between layers. The slab's free faces can set its gap. The melt's height is fixed by an assumed volume for each oxide, which the added thickness mostly repeats.", "note": "This is one small glass. Its step scatters from glass to glass by 0.6 to 1.2 V, depending on the layer, so only the mean of many is a prediction. A state's shares are of its weight inside VASP's PAW spheres, and another division would give other shares.", "zero_of_the_shifts": "The blank only adds HfO₂ to HfO₂, which should shift nothing, yet its vacuum step lies 0.26 ± 0.05 V from that of the stack with no layer, for an unknown cause. So the zero of these shifts is unsure by about that much, and those from the blank were mostly more negative than the measured ones.", "threshold_shift_of_all_cells_V": {"mean": -0.453, "standard_error": 0.068, "cells": 128, "mean_from_the_stack_with_no_layer": -0.188}, "r2SCAN": {"vacuum_step_hafnia_less_silica_eV": -1.319, "slab_gap_eV": 3.942, "highest_filled_state_shares": {"O": 0.91, "Si": 0.0, "Hf": 0.01, "La": 0.0, "Eu": 0.07}, "lowest_empty_state_shares": {"O": 0.17, "Si": 0.0, "Hf": 0.82, "La": 0.01, "Eu": 0.0}, "threshold_shift_V": -0.241, "largest_force_left_eV_per_angstrom": 0.243, "dopants": {"Eu": {"effective_coordination_number": 4.98, "oxygen_bond_angstrom": 2.301, "share_of_its_oxygens_on_Si": 0.45, "share_of_its_oxygens_on_Hf": 0.59}, "La": {"effective_coordination_number": 5.7, "oxygen_bond_angstrom": 2.442, "share_of_its_oxygens_on_Si": 0.08, "share_of_its_oxygens_on_Hf": 0.92}}, "Si_O_Si_bridges": 41, "oxygens_on_one_Si": 14, "O_O_bonds": 0}, "structure_from_the_learned_potentials": {"cell_angstrom": [10.5, 10.5, 29.0], "elements": "O O Si O O O O Si Si O O Si O O O Si O O Si Si Si O O Si O O O Si O O Si Si O O O O O Si Si O O O Si Si O O Si O O Si O O O O O O O O O Si O Si Si O O O O Si Si O O Si O Hf O Hf O Hf Hf O O Hf Hf O O O O Hf O O O O O O O Hf O Hf O Hf O Hf O O Hf O O Hf O O O Hf O Hf O O O O O Hf O O O Hf O O O O Hf Hf O Hf Hf Hf O O O Hf O O O O O Hf O La Eu O O O La O O Eu Eu O Eu Eu O O Eu O O O", "tags": "01110100010100111001001000001100110001001010111011101010000110101111011111221112112122221122211211111212211122222222111112111212122112122221122211111111111111111111", "positions_angstrom": [[2.293, 9.936, 7.194], [7.934, 0.569, 9.823], [5.26, 9.014, 11.069], [4.912, 5.301, 17.461], [10.026, 10.475, 7.399], [1.19, 0.636, 15.434], [7.614, 9.796, 6.09], [3.198, 8.731, 6.6], [0.568, 2.601, 8.667], [2.029, 5.603, 13.413], [9.346, 1.275, 5.302], [2.883, 1.983, 11.683], [1.461, 1.271, 8.675], [9.196, 4.045, 5.434], [1.855, 3.234, 12.133], [6.619, 6.448, 9.799], [5.613, 7.914, 15.114], [6.15, 9.936, 8.246], [1.002, 10.329, 8.093], [5.583, 5.3, 12.499], [3.392, 6.002, 7.476], [3.493, 7.612, 7.752], [4.817, 6.726, 12.832], [0.441, 7.893, 5.799], [5.853, 1.203, 6.284], [0.282, 7.858, 7.441], [1.754, 5.787, 7.542], [6.083, 5.442, 6.741], [8.211, 6.361, 10.043], [3.521, 1.61, 13.127], [0.398, 6.431, 8.251], [9.341, 2.633, 6.223], [5.919, 5.402, 10.879], [3.654, 2.787, 10.442], [2.081, 8.043, 5.527], [0.166, 2.857, 7.125], [4.703, 9.292, 6.118], [3.016, 4.119, 9.704], [6.062, 10.117, 6.629], [10.09, 9.16, 5.218], [3.213, 3.746, 15.998], [6.029, 2.026, 8.745], [4.658, 3.862, 16.758], [9.2, 10.286, 5.994], [0.882, 9.511, 9.518], [1.513, 3.774, 9.227], [0.916, 10.114, 11.041], [9.614, 5.577, 7.656], [8.326, 2.084, 11.989], [2.748, 4.592, 12.421], [9.784, 2.433, 9.645], [6.267, 6.156, 8.184], [2.841, 5.284, 10.898], [4.55, 5.86, 6.275], [1.023, 9.028, 12.185], [10.116, 6.56, 5.288], [7.469, 5.895, 5.968], [5.995, 3.833, 6.745], [8.076, 2.392, 7.203], [6.39, 0.566, 9.377], [5.515, 0.084, 10.639], [9.087, 5.544, 6.079], [8.992, 1.453, 10.658], [3.85, 4.76, 8.446], [9.564, 7.065, 12.311], [6.796, 5.015, 13.493], [6.189, 7.961, 10.236], [9.542, 6.138, 10.959], [6.465, 2.39, 7.227], [4.312, 4.262, 12.767], [0.283, 6.568, 9.863], [4.923, 8.111, 13.709], [1.408, 5.467, 18.188], [8.285, 8.758, 19.397], [4.723, 0.576, 21.772], [8.215, 1.838, 23.351], [8.462, 9.278, 17.567], [0.94, 3.649, 18.939], [4.44, 2.251, 19.903], [6.461, 2.989, 23.78], [6.401, 2.064, 20.061], [5.596, 0.947, 17.005], [9.961, 4.423, 22.249], [2.229, 2.068, 19.416], [4.722, 5.826, 21.767], [9.968, 0.547, 23.726], [1.211, 0.581, 21.768], [4.717, 7.085, 23.349], [5.845, 3.277, 15.837], [9.473, 7.11, 19.378], [9.97, 8.238, 23.778], [8.218, 8.554, 21.965], [4.72, 8.552, 21.96], [10.074, 1.703, 19.018], [5.653, 9.352, 17.485], [4.716, 1.838, 23.351], [6.774, 7.087, 19.228], [4.843, 5.703, 19.432], [6.613, 0.158, 15.401], [7.199, 8.748, 16.042], [8.776, 2.112, 14.729], [1.212, 1.838, 23.35], [9.622, 5.101, 14.632], [1.212, 3.305, 21.959], [1.214, 7.089, 23.345], [4.483, 0.558, 18.812], [0.32, 3.327, 17.114], [8.093, 2.518, 19.191], [6.471, 0.548, 23.723], [4.714, 3.3, 21.957], [2.964, 5.796, 23.711], [9.968, 9.675, 22.252], [8.21, 5.831, 21.768], [2.963, 4.419, 22.246], [8.212, 3.304, 21.961], [1.206, 5.829, 21.765], [5.772, 9.112, 12.678], [2.83, 9.639, 20.191], [6.443, 4.632, 20.173], [9.508, 7.23, 14.318], [1.076, 3.152, 14.589], [2.965, 8.236, 23.777], [7.63, 1.536, 17.593], [4.801, 9.174, 19.323], [9.815, 4.268, 20.072], [6.465, 5.796, 23.724], [10.028, 9.611, 20.152], [6.465, 8.238, 23.782], [2.662, 1.983, 14.907], [6.47, 9.671, 22.254], [8.223, 0.58, 21.77], [1.15, 0.336, 19.557], [8.157, 5.617, 19.54], [6.463, 4.423, 22.251], [6.557, 9.575, 20.171], [9.962, 2.99, 23.778], [2.965, 0.546, 23.719], [8.216, 7.086, 23.353], [2.964, 2.987, 23.776], [3.369, 8.524, 13.88], [3.848, 0.779, 16.023], [1.217, 8.555, 21.955], [9.961, 5.797, 23.721], [2.968, 9.671, 22.252], [3.433, 4.315, 20.028], [2.23, 9.198, 15.858], [2.397, 7.489, 12.089], [8.603, 9.135, 14.491], [3.806, 7.38, 19.216], [9.79, 4.654, 11.442], [1.327, 7.431, 19.486], [3.746, 8.602, 10.939], [2.103, 0.719, 11.147], [9.927, 3.417, 13.137], [1.176, 5.003, 15.748], [8.046, 4.259, 18.055], [7.759, 0.52, 13.623], [7.571, 4.689, 15.527], [1.319, 9.55, 18.039], [8.049, 6.872, 15.749], [9.851, 1.474, 16.48], [10.027, 0.413, 11.361], [0.708, 7.35, 15.315], [4.747, 2.791, 17.989]]}, "structure_after_r2SCAN": {"cell_angstrom": [10.5, 10.5, 29.0], "elements": "O O Si O O O O Si Si O O Si O O O Si O O Si Si Si O O Si O O O Si O O Si Si O O O O O Si Si O O O Si Si O O Si O O Si O O O O O O O O O Si O Si Si O O O O Si Si O O Si O Hf O Hf O Hf Hf O O Hf Hf O O O O Hf O O O O O O O Hf O Hf O Hf O Hf O O Hf O O Hf O O O Hf O Hf O O O O O Hf O O O Hf O O O O Hf Hf O Hf Hf Hf O O O Hf O O O O O Hf O La Eu O O O La O O Eu Eu O Eu Eu O O Eu O O O", "tags": "01110100010100111001001000001100110001001010111011101010000110101111011111221112112122221122211211111212211122222222111112111212122112122221122211111111111111111111", "positions_angstrom": [[2.293, 9.936, 7.194], [7.906, 0.498, 9.826], [5.166, 8.959, 10.981], [5.053, 5.207, 17.072], [10.026, 10.475, 7.399], [1.377, 0.418, 14.997], [7.614, 9.796, 6.09], [3.198, 8.731, 6.6], [0.568, 2.601, 8.667], [2.201, 5.475, 13.411], [9.346, 1.275, 5.302], [3.071, 1.856, 11.583], [1.461, 1.271, 8.675], [9.196, 4.045, 5.434], [2.128, 3.08, 12.301], [6.669, 6.454, 9.759], [5.562, 7.785, 14.97], [6.15, 9.936, 8.246], [1.002, 10.329, 8.093], [5.762, 5.186, 12.365], [3.392, 6.002, 7.476], [3.493, 7.612, 7.752], [4.936, 6.567, 12.671], [0.441, 7.893, 5.799], [5.853, 1.203, 6.284], [0.282, 7.858, 7.441], [1.754, 5.787, 7.542], [6.083, 5.442, 6.741], [8.269, 6.482, 10.028], [3.817, 1.376, 12.921], [0.398, 6.431, 8.251], [9.341, 2.633, 6.223], [6.056, 5.297, 10.751], [3.699, 2.702, 10.313], [2.081, 8.043, 5.527], [0.166, 2.857, 7.125], [4.703, 9.292, 6.118], [3.038, 4.061, 9.671], [6.062, 10.117, 6.629], [10.09, 9.16, 5.218], [3.32, 3.67, 15.596], [6.029, 2.026, 8.745], [4.714, 3.75, 16.434], [9.2, 10.286, 5.994], [0.812, 9.54, 9.53], [1.51, 3.761, 9.249], [0.86, 10.177, 11.045], [9.614, 5.577, 7.656], [8.189, 2.182, 11.827], [2.977, 4.5, 12.432], [9.733, 2.425, 9.552], [6.267, 6.156, 8.184], [2.911, 5.161, 10.904], [4.55, 5.86, 6.275], [0.943, 9.103, 12.192], [10.116, 6.56, 5.288], [7.469, 5.895, 5.968], [5.995, 3.833, 6.745], [8.076, 2.392, 7.203], [6.357, 0.558, 9.378], [5.429, 0.048, 10.59], [9.087, 5.544, 6.079], [8.923, 1.497, 10.581], [3.85, 4.76, 8.446], [9.788, 6.983, 12.256], [7.003, 4.937, 13.323], [6.142, 7.933, 10.173], [9.6, 6.119, 10.892], [6.465, 2.39, 7.227], [4.533, 4.114, 12.665], [0.369, 6.594, 9.854], [4.907, 7.935, 13.543], [1.579, 5.512, 17.988], [8.336, 8.648, 19.106], [4.778, 0.524, 21.417], [8.27, 1.786, 22.996], [8.447, 9.168, 17.301], [1.214, 3.727, 18.864], [4.53, 2.174, 19.608], [6.516, 2.937, 23.425], [6.486, 2.014, 19.755], [5.67, 0.929, 16.739], [10.016, 4.371, 21.894], [2.353, 1.989, 19.229], [4.777, 5.773, 21.412], [10.023, 0.495, 23.37], [1.266, 0.529, 21.413], [4.772, 7.033, 22.993], [5.914, 3.02, 15.624], [9.524, 7.016, 19.031], [10.026, 8.186, 23.423], [8.273, 8.502, 21.61], [4.775, 8.5, 21.605], [10.142, 1.606, 18.818], [5.63, 9.276, 17.193], [4.771, 1.786, 22.996], [6.83, 6.979, 18.901], [4.917, 5.654, 19.045], [6.567, 0.046, 15.166], [7.169, 8.647, 15.819], [8.748, 2.077, 14.532], [1.268, 1.786, 22.995], [9.729, 5.06, 14.504], [1.267, 3.253, 21.604], [1.269, 7.036, 22.99], [4.594, 0.513, 18.535], [0.608, 3.297, 17.098], [8.198, 2.373, 18.883], [6.526, 0.495, 23.368], [4.77, 3.247, 21.601], [3.019, 5.744, 23.355], [10.023, 9.623, 21.897], [8.266, 5.779, 21.413], [3.018, 4.366, 21.891], [8.267, 3.252, 21.606], [1.261, 5.777, 21.41], [5.705, 9.02, 12.569], [2.887, 9.563, 19.858], [6.47, 4.584, 19.838], [9.556, 7.177, 14.261], [0.951, 2.885, 14.633], [3.02, 8.184, 23.421], [7.676, 1.424, 17.324], [4.845, 9.119, 19.018], [9.935, 4.26, 19.782], [6.521, 5.744, 23.369], [10.096, 9.506, 19.826], [6.52, 8.185, 23.427], [2.738, 1.871, 14.578], [6.526, 9.619, 21.899], [8.278, 0.528, 21.415], [1.177, 0.344, 19.252], [8.231, 5.526, 19.231], [6.519, 4.37, 21.896], [6.613, 9.484, 19.845], [10.018, 2.937, 23.423], [3.02, 0.494, 23.364], [8.272, 7.033, 22.997], [3.019, 2.935, 23.421], [3.336, 8.286, 13.674], [3.885, 0.806, 15.786], [1.272, 8.503, 21.599], [10.016, 5.745, 23.365], [3.023, 9.619, 21.896], [3.41, 4.309, 19.704], [2.47, 9.113, 15.689], [2.161, 7.385, 11.916], [8.551, 9.007, 14.267], [3.889, 7.322, 18.826], [9.846, 4.604, 11.231], [1.375, 7.479, 19.18], [3.657, 8.516, 10.841], [2.086, 0.728, 11.098], [9.941, 3.355, 12.987], [1.297, 4.972, 15.63], [8.155, 4.133, 17.78], [7.697, 0.446, 13.385], [7.663, 4.542, 15.427], [1.36, 9.608, 17.715], [8.075, 6.789, 15.622], [10.193, 1.521, 16.095], [10.01, 0.56, 11.379], [0.766, 7.345, 15.192], [4.698, 2.775, 17.733]]}, "run_times": ["melt and quench of 2 cells with the learned potential PET-MAD, 64 runs (164 atoms): 1,841 to 7,386 s each on 4 vCPUs (AMD EPYC, Intel Xeon).", "r²SCAN relaxation in VASP, 128 runs (164 atoms): 1,684 to 7,032 s each on 16 vCPUs (AMD EPYC, Intel Xeon).", "HSE06 single point in VASP, 4 runs (164 atoms): 1,469 to 5,395 s each on 16 vCPUs (AMD EPYC, Intel Xeon)."]}